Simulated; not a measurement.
{"subject": "Diffusion of one Al adatom at a B step (with a triangular microfacet), with W in every second site of its edge, of Al(111)", "series": ["Al adatoms at a B step (with a triangular microfacet) of Al(111), with a solute in its edge, in which the solute changes"], "substrate": "The cell has Al₉₄W₂ and one adatom, in 11.28 × 13.23 Å at 90°, and is 25.3 Å high. It was cut from the fcc crystal (a = 3.990 Å in r²SCAN+rVV10), with close-packed rows along x, and its lowest 48 atoms are held. The slab is the vicinal (3 3 2) face, whose straight steps have no kinks and lie only five or six rows apart. The added element's arrangement is a chosen model, and wasn't compared with others, such as mixed, clustered or misfitted ones. The clean slab was relaxed in each semilocal method, also from one random shake, which found nothing lower by over 0.02 eV. No other reconstruction was tried, whatever the real face does.", "method": {"r²SCAN+rVV10": "Plane-wave PAW in the DFT code, with a cutoff of 450 eV (the middle of a smooth one), 3 × 3 k-points centred on Γ, Gaussian smearing of 0.15 eV extrapolated to zero, and a dipole correction. Spin is collinear, with a free moment. Each site and saddle is converged to 0.03 eV/Å on DFT's own forces, and each saddle's DFT curvature along its path is negative or nearly zero, unless a doubt says otherwise. Forces had an SCF tolerance of 1e-6 eV an atom, which is looser than the default. Each energy had the default, and the program's search for lower electronic states.", "PBEsol": "Converged in the same way at its own lattice constant (+0.6%), with a cutoff of 420 eV. Its points began at r²SCAN+rVV10's, and it had no search of its own for other sites or paths.", "RPBE": "Converged in the same way at its own lattice constant (+1.9%), with a cutoff of 420 eV. Its points began at r²SCAN+rVV10's, and it had no search of its own for other sites or paths.", "search": "The learned potential PET-MAD-S v1.6.0 and then PET-OMAD-S v1.0.0, corrected to this case's 50 r²SCAN+rVV10 points, proposed the structures. From 23 unlike places it found 7 sites and traced 9 paths between sites, and 3 exchanges with one surface atom, of which DFT followed the lowest if it came within about 0.6 eV of the hops. Every energy here is DFT's, but which sites a saddle joins, and the stability of each point in other directions, rest on that corrected potential.", "left_out": "The energies have no zero-point or thermal part, and no spin–orbit coupling. The cell is neutral, and the surface has no defects but those named."}, "known_errors": ["Against 5 measured barriers along steps, r²SCAN+rVV10's median error is 35% (0.27 eV), and against 10 measured Ehrlich–Schwoebel barriers it is 0.15 eV (120% of their mean size), with 0.68 eV the worst. PBEsol's are 39% and 136%, and RPBE's 30% and 98%. Always guessing the median measured value would err by 18% and 0.05 eV (44%), so both miss our marks. It was noticed afterwards that one measured descent probably counts from a trap at the step's brink. Counted so, r²SCAN+rVV10's median error falls to 0.10 eV (85%), which still misses. Real steps have kinks, at which descent can be easier. On flat faces, mostly of metals, r²SCAN+rVV10's barriers have a median error of 26% against 87 measurements, which misses our mark of 20%.", "Against 26 measured adsorption energies of metal atoms, nearly all on metals, r²SCAN+rVV10's median error is 26% (0.53 eV; always guessing the measured median gives 15%), and it binds too strongly in 21. That misses our mark of 10%.", "A harder search from other starts, begun on another potential, was made for 7 random cases of this sort (1 slower one had not ended, and may do worse). It changed none of 27 barriers by over 0.03 eV, and 1 more had a value in only one of the searches. Rearranged structures are only met by chance, and it met one over 0.1 eV below the usual search's lowest in none of those cases.", "In 4 random cases at steps, one more layer with a finer k-mesh and more vacuum changed barriers by a mean of 0.02 eV (4% of their mean size) and at most 0.05 eV, and adsorption energies by a mean of 0.01 eV (1% or less of their mean size) and at most 0.01 eV. It changed one case's Ehrlich–Schwoebel barriers by more, from +0.09 to -0.06 eV by a hop, and from -0.07 to -0.16 by exchange. Wider terraces weren't tried. "], "meanings": "An adsorption energy is from the clean slab and the free atom, and is negative where the atom binds. The terrace's hop runs along the step, between the first and second rows behind the edge's own, though here its highest saddle lies between the second and the third in r²SCAN+rVV10, PBEsol and RPBE. A barrier for descending counts from the lowest site at the brink, or from the terrace's if the brink has none. An Ehrlich–Schwoebel barrier is the descent's saddle less that of the terrace's hop. In an exchange the adatom takes the place of an atom of the edge, and pushes it out to the step's foot. Exchange on the terrace and along the foot isn't covered, though on some (100) faces it is the terrace's easier move.", "energies_eV": {"barrier for hopping on the terrace": {"r²SCAN+rVV10": 0.007, "PBEsol": 0.01, "RPBE": 0.006}, "barrier for hopping along the step's foot": {"r²SCAN+rVV10": 0.976, "PBEsol": 0.978, "RPBE": 0.9}, "barrier for descending by a hop": {"r²SCAN+rVV10": 0.097, "PBEsol": 0.087, "RPBE": 0.075}, "Ehrlich–Schwoebel barrier, by a hop": {"r²SCAN+rVV10": -0.428, "PBEsol": -0.424, "RPBE": -0.365}, "adsorption energy at the step's foot": {"r²SCAN+rVV10": -4.03, "PBEsol": -4.128, "RPBE": -3.439}}, "not_found": ["r²SCAN+rVV10 has no barrier for descending by exchange, as it didn't converge on a saddle at the top of the path."], "agreement_between_methods": ["The barrier for hopping along the step's foot spans 0.078 eV among these 3 methods, or 8% of their mean size.", "The adsorption energy at the step's foot spans 0.689 eV among these 3 methods, or 18% of their mean size.", "They agree on the sign of each energy that more than one of them gives."], "rates_per_second": {"about": "At 25, 100, 250 and 400 °C, for crossing one copy of that saddle from the site that its barrier counts from, by transition-state theory with no tunnelling or recrossing. Every method takes r²SCAN+rVV10's prefactors, which treat the adatom alone, on a held slab, as a quantum harmonic oscillator. The prefactors haven't been checked against measurements, and an error of 0.1 eV in a barrier changes a rate 49-fold at 25 °C and 5.6-fold at 400 °C.", "hopping on the terrace": {"prefactor": "2.3e12, 2.3e12, 2.3e12, 2.3e12 (from vibrations of 1.9, 5.4 and 6.6 THz at the site, and 4.8 and 6.4 THz across the saddle)", "note": "The barrier is under 3 kT from 25 °C in r²SCAN+rVV10, PBEsol and RPBE. The motion is then no longer by separate hops, and the rate is only a scale.", "r²SCAN+rVV10": "1.7e12, 1.8e12, 1.9e12, 2.0e12", "PBEsol": "1.5e12, 1.7e12, 1.8e12, 1.9e12", "RPBE": "1.8e12, 1.9e12, 2.0e12, 2.0e12", "fastest_over_slowest": "1.2, 1.1, 1.1, 1.1"}, "hopping along the step's foot": {"prefactor": "4.3e12, 4.3e12, 4.3e12, 4.3e12 (from vibrations of 3.6, 6.3 and 8.1 THz at the site, and 5.4 and 8.1 THz across the saddle)", "r²SCAN+rVV10": "1.4e-4, 2.8e-1, 1.7e3, 2.1e5", "PBEsol": "1.3e-4, 2.7e-1, 1.6e3, 2.0e5", "RPBE": "2.7e-3, 3.0e0, 9.1e3, 7.8e5", "fastest_over_slowest": "21, 11, 5.6, 3.8"}, "descending by a hop": {"prefactor": "2.8e12, 2.8e12, 2.8e12, 2.8e12 (from vibrations of 2.1, 2.7 and 8.5 THz at the site, and 2.0 and 8.5 THz across the saddle)", "note": "The barrier is under 3 kT from 25 °C in RPBE, and from 100 °C in PBEsol, and from 250 °C in r²SCAN+rVV10. The motion is then no longer by separate hops, and the rate is only a scale.", "r²SCAN+rVV10": "6.4e10, 1.4e11, 3.3e11, 5.2e11", "PBEsol": "9.5e10, 1.9e11, 4.1e11, 6.2e11", "RPBE": "1.5e11, 2.7e11, 5.3e11, 7.7e11", "fastest_over_slowest": "2.4, 2, 1.6, 1.5"}}, "sites_and_saddles_in_r²SCAN+rVV10": {"terrace site": {"nearest_neighbours_A": "2 Al at 2.60, 1 Al at 2.97, 1 Al at 2.99", "distance_beyond_the_edge's_row_A": -4.83, "height_over_the_edge's_row_A": 1.88, "most_displaced_atom_of_the_slab": "Al, by 0.19 Å", "adatom's_Hirshfeld_moment_muB": 0.0, "change_in_the_work_function_eV": 0.07, "atoms_around_the_adatom_A": "Al 0.00 0.00 0.00; Al 1.61 0.41 -2.00; Al -1.55 0.34 -2.06; Al 0.05 -1.95 -2.24; Al 0.01 2.64 -1.41; Al -2.81 2.75 -1.55; Al -2.84 -2.04 -2.41; Al 2.87 -2.04 -2.41"}, "saddle on the terrace": {"energy_over_the_terrace_site_eV": 0.007, "nearest_neighbours_A": "1 Al at 2.62, 1 Al at 2.63, 1 Al at 2.79", "distance_beyond_the_edge's_row_A": -5.25, "height_over_the_edge's_row_A": 1.93, "most_displaced_atom_of_the_slab": "Al, by 0.14 Å", "adatom's_Hirshfeld_moment_muB": 0.0, "change_in_the_work_function_eV": 0.07, "adatom's_rough_share_of_the_motion_along_the_path": 0.78, "atoms_around_the_adatom_A": "Al 0.00 0.00 0.00; Al -1.56 0.84 -1.94; Al 1.51 0.77 -2.01; Al -0.03 -1.60 -2.28; Al 0.00 3.09 -1.45; Al 2.84 -1.62 -2.38; Al -2.85 -1.62 -2.38"}, "site at the brink": {"energy_over_the_terrace_site_eV": -0.518, "nearest_neighbours_A": "1 W at 2.49", "distance_beyond_the_edge's_row_A": -0.51, "height_over_the_edge's_row_A": 1.99, "most_displaced_atom_of_the_slab": "W, by 0.08 Å", "adatom's_Hirshfeld_moment_muB": 0.34, "cell's_moment_muB": 0.53, "change_in_the_work_function_eV": 0.0, "atoms_around_the_adatom_A": "Al 0.00 0.00 0.00; W 0.96 0.67 -2.20; Al -1.95 0.87 -1.89; Al -0.49 -1.52 -2.44; Al 2.33 -1.54 -2.38; Al 3.75 0.86 -1.85"}, "saddle of the descent by a hop": {"energy_over_the_terrace_site_eV": -0.421, "nearest_neighbours_A": "1 W at 2.47", "distance_beyond_the_edge's_row_A": 0.84, "height_over_the_edge's_row_A": 1.73, "most_displaced_atom_of_the_slab": "Al, by 0.06 Å", "adatom's_Hirshfeld_moment_muB": 0.28, "cell's_moment_muB": 0.33, "change_in_the_work_function_eV": -0.05, "adatom's_rough_share_of_the_motion_along_the_path": 0.96, "atoms_around_the_adatom_A": "Al 0.00 0.00 0.00; W 0.67 -0.73 -2.26; Al -2.16 -0.53 -1.85; Al -0.72 -2.93 -2.36; Al 3.47 -0.54 -1.85; Al -0.72 0.81 -3.91"}, "site at the step's foot": {"nearest_neighbours_A": "1 W at 2.58", "distance_beyond_the_edge's_row_A": 2.22, "height_over_the_edge's_row_A": -0.26, "most_displaced_atom_of_the_slab": "Al, by 0.27 Å", "adatom's_Hirshfeld_moment_muB": 0.0, "change_in_the_work_function_eV": 0.03, "atoms_around_the_adatom_A": "Al 0.00 0.00 0.00; W 0.93 -2.35 -0.50; Al -0.49 -1.07 -2.39; Al 0.98 1.62 -1.92; Al -1.80 1.41 -1.70; Al -1.92 -2.21 -0.16; Al 2.31 -0.85 -2.13; Al -3.32 -0.92 -2.19"}, "saddle along the step's foot": {"energy_over_the_terrace_site_eV": -0.362, "nearest_neighbours_A": "1 Al at 2.52, 1 Al at 2.58, 2 Al at 2.89", "distance_beyond_the_edge's_row_A": 2.22, "height_over_the_edge's_row_A": -0.14, "most_displaced_atom_of_the_slab": "Al, by 0.32 Å", "adatom's_Hirshfeld_moment_muB": 0.0, "change_in_the_work_function_eV": -0.01, "adatom's_rough_share_of_the_motion_along_the_path": 0.86, "atoms_around_the_adatom_A": "Al 0.00 0.00 0.00; Al 0.00 -2.52 -0.16; Al 0.00 1.57 -2.05; Al 1.41 -0.94 -2.33; Al -1.41 -0.94 -2.33; W 2.79 -2.37 -0.60; W -2.79 -2.37 -0.60; Al 2.83 1.53 -2.03; Al -2.83 1.53 -2.03"}}, "clean_surface": {"work_function_eV": {"r²SCAN+rVV10": 4.22, "PBEsol": 4.2, "RPBE": 4.05}}, "free_atom": {"moment_muB": {"r²SCAN+rVV10": 1.0, "PBEsol": 1.0, "RPBE": 1.0}}, "run_times": ["r²SCAN+rVV10 relaxation of a bulk metal in the DFT code (1 atoms): 7 s on 8 vCPUs (AMD EPYC).", "r²SCAN+rVV10 relaxation of a clean slab (96 atoms): 237 s on 16 vCPUs (AMD EPYC).", "search for sites and paths on the learned potential PET-MAD-S v1.6.0 (97 atoms): 778 s on 8 vCPUs (Intel Xeon).", "r²SCAN+rVV10 single points that steer the search in the DFT code, 7 runs (97 atoms): 65 to 161 s each on 16 vCPUs (AMD EPYC, Intel Xeon).", "search for sites and paths on the learned potential PET-OMAD-S v1.0.0, corrected to the DFT points so far, 4 runs (97 atoms): 431 to 657 s each on 8 vCPUs (AMD EPYC).", "r²SCAN+rVV10 points that settle a minimum, and its search for lower states, in the DFT code, 3 runs (97 atoms): 342 to 1,100 s each on 16 vCPUs (AMD EPYC, Intel Xeon).", "r²SCAN+rVV10 points that settle a saddle, and its search for lower states, in the DFT code, 6 runs (97 atoms): 84 to 2,375 s each on 16 vCPUs (AMD EPYC, Intel Xeon).", "r²SCAN+rVV10 single point of a clean slab, with the search for lower states, in the DFT code (96 atoms): 1,005 s on 16 vCPUs (Intel Xeon).", "r²SCAN+rVV10 states of a free atom in the DFT code (1 atoms): 222 s on 8 vCPUs (AMD EPYC).", "r²SCAN+rVV10 single points for the adatom's vibrations in the DFT code, 6 runs (97 atoms): 152 to 620 s each on 16 vCPUs (AMD EPYC 9755, Intel Xeon 6975P-C).", "PBEsol relaxation of a bulk metal in the DFT code (1 atoms): 5 s on 8 vCPUs (AMD EPYC).", "PBEsol relaxation of a clean slab, 2 runs (96 atoms): 38 to 217 s each on 16 vCPUs (AMD EPYC 9755, Intel Xeon 6975P-C).", "PBEsol single point of a clean slab, with the search for lower states, in the DFT code (96 atoms): 327 s on 16 vCPUs (AMD EPYC 9755).", "PBEsol states of a free atom in the DFT code (1 atoms): 65 s on 8 vCPUs (AMD EPYC).", "PBEsol points that settle a minimum, and its search for lower states, in the DFT code, 3 runs (97 atoms): 123 to 333 s each on 16 vCPUs (AMD EPYC, Intel Xeon).", "PBEsol points that settle a saddle, and its search for lower states, in the DFT code, 4 runs (97 atoms): 184 to 339 s each on 16 vCPUs (AMD EPYC, Intel Xeon).", "RPBE relaxation of a bulk metal in the DFT code (1 atoms): 6 s on 8 vCPUs (AMD EPYC).", "RPBE relaxation of a clean slab, 2 runs (96 atoms): 34 to 190 s each on 16 vCPUs (AMD EPYC, Intel Xeon 6975P-C).", "RPBE single point of a clean slab, with the search for lower states, in the DFT code (96 atoms): 203 s on 16 vCPUs (Intel Xeon 6975P-C).", "RPBE states of a free atom in the DFT code (1 atoms): 41 s on 8 vCPUs (AMD EPYC).", "RPBE points that settle a minimum, and its search for lower states, in the DFT code, 3 runs (97 atoms): 120 to 247 s each on 16 vCPUs (AMD EPYC, Intel Xeon).", "RPBE points that settle a saddle, and its search for lower states, in the DFT code, 4 runs (97 atoms): 173 to 794 s each on 16 vCPUs (AMD EPYC, Intel Xeon)."]}